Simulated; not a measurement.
{"formula": "Rb2CdNiF6", "space_group": "Fm-3m", "property": "orbital make-up of the electronic states", "method": {"name": "r²SCAN+U (U = 2.4 eV on Ni), with Löwdin's projections of the states", "program": "our DFT code", "known_error": "In our tests on eleven compounds of Cr to Ni, VASP's U, which acts on other orbitals than our DFT code's, gave the d states 1 to 9 points more of the valence edge, in one made the lowest empty state another band's, and moved the d states' centre up by up to 0.4 eV and the anion's p down by up to 0.6 in the five where those were compared, while another choice of orbitals often changes a share by 10 to 60% of itself."}, "notes": ["Our DFT code projects the states on free atoms' orbitals, made orthogonal by Löwdin's method, and our own script averages over energy, so counts and shares are approximate.", "A shell's centre is the mean energy of the middle 80% of its filled states, over all its element's atoms, and its marks are the means around their 10% and 90% points. Its count includes its share of the bonds, so a formally empty shell has one too.", "What a shell has below the lowest energy that is counted, as in the 2s bands of N, O and F, is left out, so its count can be short.", "In our tests against measurement (in arXiv:1505.05245 and arXiv:2007.11150), r²SCAN put the d states of Zn and Cd 1.6 to 3.2 eV too high.", "Energies are from the valence-band top, and states are counted down to −12 eV, or −17 for Rb 4p and Cd 4d. A shell may have gaps between its marks, so its centre is a mean and needn't be a level. Weight in a distant band can pull a mark far out, and the centre too.", "The U lowers the filled states of the shell that it acts on and raises the empty ones, so these figures depend on its size.", "The shares of the highest filled and the lowest empty state are means over any states that are degenerate with them. Those within 0.3 eV can differ, since a flatter band nearby can outweigh that state.", "These states are calculated without spin–orbit coupling, which would split Rb 4p.", "The remaining notes are on the crystal's structure and ground state.", "In our tests on five chlorides and bromides, the gap in r²SCAN with a U was up to 1.5 eV too narrow. We have tested no fluoride, whose gap may be several eV too narrow.", "r²SCAN+U can choose the wrong magnetic order, or give one to a crystal that really has none."], "caution": "Some of these results are doubtful; see the notes after them.", "structure": {"cell": {"a": 8.472}, "sites": [["Rb", "8c", 0.25, 0.25, 0.25], ["Cd", "4a", 0, 0, 0], ["Ni", "4b", 0.5, 0.5, 0.5], ["F", "24e", 0.2619, 0, 0]], "relaxed_in": "r²SCAN+U (U = 2.4 eV on Ni)", "starting_structure": "a calculated one from the Alexandria database"}, "values": {"filled_shells": {"Rb 4p": {"electrons_per_atom": 6.0, "centre_eV": -8.22, "lower_mark_eV": -8.4, "upper_mark_eV": -7.9}, "Cd 4d": {"electrons_per_atom": 9.9, "centre_eV": -5.93, "lower_mark_eV": -6.6, "upper_mark_eV": -3.3}, "Ni 3d": {"electrons_per_atom": 8.1, "centre_eV": -1.73, "lower_mark_eV": -4.4, "upper_mark_eV": -0.4}, "F 2p": {"electrons_per_atom": 5.8, "centre_eV": -2.62, "lower_mark_eV": -4.8, "upper_mark_eV": -1.4}}, "shares_within_0.3_eV_of_the_valence_band_top_percent": {"F 2p": 59, "Ni 3d": 33, "Cd 4d": 7, "the rest": 1}, "shares_within_0.3_eV_of_the_conduction_band_bottom_percent": {"Ni 3d": 9, "F 2p": 4, "the rest": 87}, "shares_of_the_highest_filled_state_percent": {"F 2p": 62, "Ni 3d": 30, "Cd 4d": 8, "the rest": 1}, "shares_of_the_lowest_empty_state_percent": {"F 2p": 2, "the rest": 98}}, "ground_state": {"method": "r²SCAN+U", "program": "our DFT code", "energy_above_hull_meV_per_atom": 0, "magnetic_order": "antiferromagnetic"}, "notes_on_the_results": {"notes": ["The highest energy at which Rb 4p holds most of the states is −7.98 eV, and the next band begins 1.20 eV above that.", "The rest of the states lies in shells that aren't named, such as most elements' outer s, or in no orbital, as between the atoms. At the conduction-band bottom it is so large that the named shells are a poor description. Most metals' empty p shells aren't projected on, so their neighbours' counts and shares take in part of that weight.", "The remaining notes are on the crystal's structure and ground state.", "In rougher runs, whose k-points may differ, another magnetic order lies only 1.0 meV per Ni above the one that is given, and has a gap in r²SCAN+U that is about 0.3 eV wider."]}, "run_times": {"this_property": ["Our DFT code, r²SCAN+U single point with density of states (20 atoms, 75 k-points, 700-point k-mesh for the density of states, spin-polarised): 31 s on 16 vCPUs (AMD EPYC)."]}}